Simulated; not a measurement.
{"step": "HCOOH* → CHOH* + O*", "covered_by": "acac*, 3 in the cell, or 1.9 a nm²", "abbreviations": {"acac": "acetylacetonate, C5H7O2"}, "face": "Ir(111)", "about": "Part of a network of reactions for the thermal atomic layer deposition of Ir on itself. The slab was cut from the crystal at rev-vdW-DF2's lattice (a = 3.859 Å), and is 11.1 Å thick, with its lowest 67% of atoms held. In rev-vdW-DF2's tests of this slab with Cl, CO and an adatom, a finer k-mesh than the energies' moved an energy of adsorption by up to 0.02 eV (1.0%), a wider cell (where the site was the same) by 0.05 eV (2.3%), and more held layers by 0.06 eV (2.9%), where the percentages are of those energies' mean size.", "method": "Plane-wave PAW DFT in our DFT code. rev-vdW-DF2 made the structures and vibrations, from starts that learned potentials proposed, and r²SCAN+rVV10, optB88-vdW and RPBE are single points on those structures. optB88-vdW is close kin to rev-vdW-DF2, so their agreement shows little. RPBE has no dispersion, so it binds large fragments too weakly, to the slab and to each other. A star marks what is adsorbed. Energies are electronic, with no zero-point energy unless they say so. PET-MAD ran with D3 dispersion. The slab is Ir150, with its lowest 100 atoms held, in a cell of 1.61 nm² by 30 Å, with a dipole correction. Its k-mesh is 2×2 shifted for structures and 3×3 shifted for energies, which are extrapolated from a Gaussian smearing of 0.2 eV. Each energy had a search for lower electronic states. rev-vdW-DF2's also tested for a magnet, and the other methods have spin only where it found one. In a bond or a structure the slab's atoms are marked (s) and the layer's (l), and z is from the slab's highest atom under the layer alone. Atoms count as bonded within 1.22 times the sum of their covalent radii plus 0.1 Å, and hollows of different stacking aren't told apart. Wavenumbers are with the slab held still, so by the reduced mass the stretch of a bond to one of its atoms is too low, by up to about half where that atom is much the lighter. The layer is held still too, so the stretch of a heavy atom's bond to one of its light atoms can be several times too low. The layer's copies are spectators, and whatever the equation names is added to them. Every structure has that same count, which stay whole on the slab but are arranged anew, and its energy is taken against the layer alone, as its own search arranged it, which needn't be the lowest way. What is added can squeeze the spectators into the rest of a small cell, which can cost more than on a wide face at this coverage. Only a metal atom that is added, bare or in a complex, may bond to spectators, and not if one of its ligands is their like. Any other bond to one counts as another species, and so as another step. Whether such a layer would form, or last at a process's temperature, isn't tested here. Each reactant and product is at its lowest found, in a cell of its own with the whole layer.", "the_layer_alone_in_rev-vdW-DF2": {"copies_by_their_bonds": {"C to 1 Ir (×2); O to 1 Ir (×2)": 3}}, "search": "The learned potential PET-MAD began 18 scans and 40 guesses with the bonds half made, tried tops in 64 further arrangements of the spectators, and refined the lowest. DFT tried 3 of its lowest paths, and a lower one may exist. Moves between sites, of the spectators too, are taken to be faster than the step.", "known_errors": ["Against 15 barriers of small molecules on Ru, Rh, Ir and NiAl, derived from measurements (three are those of functionals that match molecular beams, one of them RPBE), the mean absolute error was 0.41 eV (46% of the mean size) in rev-vdW-DF2, 0.50 (55%) in r²SCAN+rVV10, 0.35 (39%) in optB88-vdW and 0.16 (18%) in RPBE. On average rev-vdW-DF2 put the 7 from the gas 0.56 eV (77%) too low, the 5 splittings on the surface 0.29 eV (31%) too low and the 3 recombinations 0.28 eV (22%) too high. In rev-vdW-DF2, 29 differences between them of over 0.2 eV (0.87 on average) were 58% off, and 86% had the right sign. So rev-vdW-DF2 missed our pass mark (0.2 eV and 25%, with differences under 50% off and 85% right in sign). RPBE met it. Trends between faces are barely tested. No measured case had a halogen, a precursor or a large ligand, or was on Mo or a silicide.", "That check is of clean faces. Among spectators only two values were checked, water's binding among O on Ru and CO's barrier to burning among O on Rh (with 0.44 of a layer, against the measured 0.5), and the mean absolute error was 0.18 eV (20% of the mean size) in rev-vdW-DF2, 0.33 (37%) in r²SCAN+rVV10, 0.18 (21%) in optB88-vdW and 0.27 (30%) in RPBE. These are too few for a pass.", "A lower arrangement may exist. A fragment that is no step's reactant has seldom had such a start.", "Of 161 random states and tops on covered faces, a search twice as long from another seed found one lower by over 0.1 eV for 29 (18%), by 1.12 eV at most, and only a higher one for 25. It found one for 1 of the 2 that had none.", "In 14 random cases with no spin in the narrower cells, VASP's r²SCAN+rVV10 gave the saddles' heights over their two ends within 0.008 eV of this program's on average (1.0% of their mean size), and 0.04 eV at worst."], "outcome": "The top is a saddle that was converged on DFT's forces, with a negative curvature along its mode. DFT relaxations from its two sides gave the structures before and after it. Those could stop at 0.05 eV/Å, so either may be a shelf and no true minimum.", "top_above_the_reactants_eV": {"covered": {"rev-vdW-DF2": 0.91, "r²SCAN+rVV10": 0.97, "optB88-vdW": 0.96, "RPBE": 1.09, "range": "0.18 eV, 18% of their mean size (0.06 eV without RPBE)"}, "clean": {"rev-vdW-DF2": 0.9, "r²SCAN+rVV10": 0.94, "optB88-vdW": 0.92, "RPBE": 1.16}}, "top_above_the_free_molecule_eV": {"covered": {"rev-vdW-DF2": 0.16, "r²SCAN+rVV10": 0.01, "optB88-vdW": 0.13, "RPBE": 1.14, "range": "1.13 eV, 314% of their mean size (0.15 eV without RPBE)", "signs": "too near zero to tell"}, "clean": {"rev-vdW-DF2": 0.16, "r²SCAN+rVV10": -0.02, "optB88-vdW": 0.17, "RPBE": 1.1}}, "top_above_the_products_eV": {"covered": {"rev-vdW-DF2": 0.8, "r²SCAN+rVV10": 0.92, "optB88-vdW": 0.73, "RPBE": 0.78, "range": "0.19 eV, 24% of their mean size (0.19 eV without RPBE)"}, "clean": {"rev-vdW-DF2": 0.76, "r²SCAN+rVV10": 0.84, "optB88-vdW": 0.76, "RPBE": 0.84}}, "reaction_energy_eV": {"covered": {"rev-vdW-DF2": 0.11, "r²SCAN+rVV10": 0.05, "optB88-vdW": 0.23, "RPBE": 0.31, "range": "0.26 eV, 149% of their mean size (0.18 eV without RPBE)", "signs": "agree"}, "clean": {"rev-vdW-DF2": 0.15, "r²SCAN+rVV10": 0.1, "optB88-vdW": 0.16, "RPBE": 0.32}}, "rise_of_the_top_from_the_clean_face_eV": {"rev-vdW-DF2": 0.0, "r²SCAN+rVV10": 0.03, "optB88-vdW": -0.04, "RPBE": 0.04, "range": "0.08 eV, of values near zero (0.07 eV without RPBE)", "signs": "differ, but only by RPBE's"}, "rates": {"about": "By transition-state theory, at kT/h over the highest in free energy of the top and the two sides, with no tunnelling, diffusion or count of equivalent paths. Where two fragments meet, a constant is per site, and is to be multiplied by both coverages. The adsorbate's atoms vibrate harmonically on a rigid slab, with imaginary modes and those under 50 cm⁻¹ raised to that, which understates the entropy of what is loosely bound. They leave out the layer's own vibrations and the entropy of its arrangements.", "°C": [200, 300, 400], "forward": {"rev-vdW-DF2_zero_point_change_to_the_top_eV": -0.03, "rev-vdW-DF2_prefactor_over_the_top_at_300_°C_per_s": "3.5e+11", "log10_rate_constant_per_s": {"rev-vdW-DF2": [2.1, 3.8, 4.9], "r²SCAN+rVV10": [1.5, 3.2, 4.5], "optB88-vdW": [1.6, 3.4, 4.6], "RPBE": [0.3, 2.2, 3.6], "range": [1.8, 1.6, 1.3], "range_without_RPBE": [0.6, 0.6, 0.4]}}, "backward": {"rev-vdW-DF2_zero_point_change_to_the_top_eV": 0.0, "rev-vdW-DF2_prefactor_over_the_top_at_300_°C_per_s": "1.5e+13", "log10_rate_constant_per_s": {"rev-vdW-DF2": [4.6, 6.1, 7.2], "r²SCAN+rVV10": [3.3, 5.0, 6.3], "optB88-vdW": [5.4, 6.8, 7.7], "RPBE": [4.8, 6.3, 7.3], "range": [2.1, 1.8, 1.4], "range_without_RPBE": [2.1, 1.8, 1.4]}}, "from_the_gas": {"about": "Of an ideal gas that is trapped at every collision, and then either leaves or takes this step, on 15 sites a nm². It assumes a free way to where the path begins, which may be a ready hole in the layer, so the real chance may be orders of magnitude lower.", "collisions_per_site_and_s_at_10_Pa": [12000.0, 11000.0, 10000.0], "log10_chance_per_collision_if_the_way_in_is_free": {"rev-vdW-DF2": [-6.9, -6.5, -6.2], "r²SCAN+rVV10": [-5.2, -5.2, -5.1], "optB88-vdW": [-6.5, -6.2, -6.0], "RPBE": [-17.3, -15.1, -13.5], "range": [12.1, 9.9, 8.4], "range_without_RPBE": [1.7, 1.3, 1.1]}}}, "in_rev-vdW-DF2": {"apart": {"HCOOH*": "O to 1 Ir", "CHOH*": "C to 2 Ir; O to 1 Ir", "O*": "O to 3 Ir"}, "along_the_path": {"before": {"eV_against_the_top_on_the_structures_mesh": -0.46, "parting_O1–C2_Å": 1.41, "bonded": "O to 2 Ir; C to 1 Ir"}, "top": {"eV_against_the_top_on_the_structures_mesh": 0.0, "parting_O1–C2_Å": 1.98, "bonded": "O to 2 Ir; C to 1 Ir"}, "after": {"eV_against_the_top_on_the_structures_mesh": -0.92, "parting_O1–C2_Å": 3.06, "bonded": "O to 3 Ir; C to 1 Ir"}}, "at_the_top": {"bonds_to_the_slab_Å": {"O1–Ir(s)": [2.04, 2.08], "C2–Ir(s)": [2.0]}, "own_bonds_Å": {"C2–H3": 1.1, "C2–O4": 1.31, "O4–H5": 1.02}, "bader_charge_e": -0.52, "bader_charges_e": {"O1": -0.75, "C2": 0.67, "H3": 0.07, "O4": -1.13, "H5": 0.62}, "work_function_eV": {"the_layer_alone": 4.07, "with_it": 4.14}, "wavenumbers_cm-1": "325i 118 193 264 334 404 491 592 763 950 1247 1272 1416 2852 3004", "to_the_nearest_spectators_Å": ["H5–O(l) 1.66", "H3–H(l) 2.13", "O1–O(l) 4.26"], "structure_Å": "O1 0.00 0.00 1.53; C2 -0.16 1.93 1.95; H3 -1.11 1.66 2.41; O4 0.73 2.30 2.84; H5 1.38 2.97 2.44; Ir(s) -1.37 -0.05 -0.03; Ir(s) 1.31 -0.01 -0.03; Ir(s) -0.06 2.37 0.00; O(l) 1.90 4.45 1.90; H(l) -2.96 0.74 2.94; O(l) 3.20 -2.80 1.88"}}, "notes": ["Some of the clean face's values are from a cell of another width."], "doubts": ["The barrier to getting through the layer from the gas has no estimate here, and may be what limits this step."], "run_times": ["a search for a fragment's layers with the learned potential PET-MAD (276 atoms): 7,503 s on 16 vCPUs (AMD EPYC).", "anneals by molecular dynamics, and relaxations with a learned potential, and not DFT (192 atoms): 112 s on one shared H100.", "relaxations with a learned potential, and not DFT (192 atoms): 3 s on one shared H100.", "rev-vdW-DF2 relaxation of a slab in our DFT code, 4 runs (192 atoms): 478 to 902 s each on 16 vCPUs (AMD EPYC).", "a run of our DFT code that needed more memory, 3 runs (192 to 197 atoms): 279 to 340 s each on 16 vCPUs (AMD EPYC).", "rev-vdW-DF2 single point on a slab in our DFT code, with a search for lower electronic states, 3 runs (192 to 197 atoms): 755 to 841 s each on 32 vCPUs (AMD EPYC, Intel Xeon).", "a search for a fragment's poses with the learned potential PET-MAD (155 atoms): 1,364 s on 16 vCPUs (AMD EPYC).", "a search for a step's saddles with the learned potential PET-MAD, 2 runs (155 to 197 atoms): 1,526 to 1,878 s each on 16 vCPUs (AMD EPYC, Intel Xeon).", "a search for a fragment's poses among spectators with the learned potential PET-MAD (197 atoms): 1,527 s on 16 vCPUs (AMD EPYC).", "rev-vdW-DF2 search for a saddle and its ends in our DFT code, with the learned potential PET-MAD choosing the steps (197 atoms): 2,297 s on 16 vCPUs (AMD EPYC).", "r²SCAN+rVV10 single point on a slab in our DFT code, with a search for lower electronic states, 2 runs (192 to 197 atoms): 916 to 957 s each on 16 vCPUs (AMD EPYC).", "optB88-vdW single point on a slab in our DFT code, with a search for lower electronic states, 2 runs (192 to 197 atoms): 348 to 366 s each on 16 vCPUs (AMD EPYC, Intel Xeon).", "RPBE single point on a slab in our DFT code, with a search for lower electronic states, 2 runs (192 to 197 atoms): 283 to 392 s each on 16 vCPUs (AMD EPYC).", "rev-vdW-DF2 single point on a slab in our DFT code, with a search for lower electronic states (192 atoms): 160 s on 16 vCPUs (AMD EPYC).", "rev-vdW-DF2 force constants of an adsorbate by finite differences in our DFT code (197 atoms): 3,277 s on 16 vCPUs (Intel Xeon)."]}